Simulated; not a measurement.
{"formula": "VNi2", "space_group": "Immm", "property": "surface energy and work function", "of": {"face": "(0 1 1)", "termination": "Ni, with V at 1.06 Å beneath it as cut"}, "method": {"name": "r²SCAN on a slab", "program": "dft", "known_error": "In our r²SCAN tests, work functions were 0.2 eV too low on average and up to 0.7 (37 faces of 16 crystals), and five elements' mean surface energies within 21% of measurement; compounds' are untested."}, "notes": ["The slab has no spin, so any moment that Ni would take up at the face is left out.", "The surface stress is rough: in our test on one face of a metal, it went from 0.8 to 1.9 N/m with the mesh and the thickness.", "The slab is bare and stoichiometric. A learned potential (PET-OMat) chose its cut and starting positions, from which r²SCAN relaxed it. A reconstruction may have been missed, and no other thickness was tried."], "structure": {"cell": {"a": 2.501, "b": 3.534, "c": 7.535}, "sites": [["V", "2a", 0, 0, 0], ["Ni", "4i", 0, 0, 0.3318]], "relaxed_in": "r²SCAN", "starting_structure": "a measured one from the Crystallography Open Database", "slab": {"atoms": 15, "thickness_A": 16.0, "surface_cell": {"a": 2.5, "b": 4.35, "gamma": 73.3}}}, "values": {"surface_energy_J_per_m2": 3.11, "work_function_eV": 4.94, "tensile_surface_stress_averaged_over_directions_N_per_m": 3.6, "outer_atoms_move_out_from_slab_middle_A": {"Ni": -0.04}}, "ground_state": {"method": "r²SCAN", "program": "dft", "energy_above_hull_meV_per_atom": 0, "magnetic_order": "none"}, "notes_on_the_results": {"notes": ["The cut breaks 38.4 V–Ni (2.51 Å) and 28.8 Ni–Ni (2.49 to 2.53 Å) bonds per nm², for the two new faces together."]}, "run_times": {"this_property": ["The learned potential PET-OMat, screening and relaxations of candidate slabs, 3 runs (at most 112 atoms): from 21 s (1 face) to 71 s (13 faces) on 16 vCPUs, summing to 1.9 min.", "r²SCAN relaxation in a fixed cell, 3 runs (cell with vacuum): from 58 s (12 atoms, 165 k-points, 4 steps) to 3.0 min (24 atoms, 81 k-points, 7 steps) on 16 vCPUs, summing to 5.1 min.", "r²SCAN single point, 3 runs (cell with vacuum): from 13 s (12 atoms, 352 k-points) to 65 s (15 atoms, 286 k-points) on 16 vCPUs, summing to 1.8 min.", "r²SCAN single point, 3 runs (3 atoms): from 45 s (5,408 k-points) to 93 s (6,336 k-points) on 4 vCPUs (AMD EPYC), summing to 3.1 min.", "Together these used 2.6 vCPU-hours.", "These runs were for 3 cuts of its faces together."]}}